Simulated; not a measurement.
{"formula": "Rb2Li2CeO4", "space_group": "C2/m", "property": "spin–orbit splittings at the band edges", "method": {"name": "r²SCAN with spin–orbit coupling", "program": "dft", "known_error": "In our tests on 11 semiconductors with no atom heavier than tellurium, r²SCAN's split-off energies were typically 5% under the measured ones (in Carrier and Wei, arXiv:cond-mat/0403409), while its gaps are usually too narrow, and its spin splittings have had only one test against measurement (Sakano et al., arXiv:1205.3005)."}, "notes": ["The bands, and so the gap, were made self-consistent with spin–orbit coupling, with no atom moved.", "The crystal has an inversion, which with time reversal keeps every level twofold, so no band's spins are split.", "Coordinates of k are in the reciprocal axes of the conventional cell.", "The remaining notes are on the crystal's structure and ground state.", "The gap in r²SCAN is typically 20 to 30% too narrow, by our tests."], "values": {"r²SCAN_gap_without_the_coupling_eV": 2.6, "r²SCAN_gap_with_the_coupling_eV": 2.54, "valence_top_at": "zone-boundary point k = (0, 0, 0.5)", "conduction_bottom_at": "Γ", "valence_spin_splitting_meV": 0, "valence_spin_splitting_coefficient_α_eV_Å": 0, "conduction_spin_splitting_meV": 0, "conduction_spin_splitting_coefficient_α_eV_Å": 0}, "structure": {"cell": {"a": 12.557, "b": 3.549, "c": 6.588, "beta": 110.46}, "sites": [["Rb", "4i", 0.1418, 0, 0.5695], ["Li", "4i", 0.3172, 0, 0.017], ["Ce", "2a", 0, 0, 0], ["O", "4i", 0.19, 0, 0.125], ["O", "4i", 0.4797, 0, 0.2059]], "relaxed_in": "r²SCAN", "starting_structure": "a calculated one from the Alexandria database"}, "ground_state": {"method": "r²SCAN", "program": "dft", "energy_above_hull_meV_per_atom": 0, "magnetic_order": "none"}, "notes_on_the_results": {"notes": ["Without the coupling, neither edge is a threefold level that lies clear of the other bands, so no split-off energy is given."]}, "run_times": {"this_property": ["r²SCAN+SOC single point with band energies (9 atoms, 80 k-points, with a search for the band edges over many further k-points): 11 s on 16 vCPUs (Intel Xeon)."]}}